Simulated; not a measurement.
{"formula": "V2Ga3", "space_group": "P4/m", "property": "magnetic ground state among collinear orders", "method": {"name": "r²SCAN", "program": "dft", "known_error": "On metals of V to Ni other than oxides and halides in our tests, it told rightly whether a magnet has a net moment or is an antiferromagnet in 82 of 96, made strong magnets' net moments 14% too large on average, and gave moments to 13 of 22 that have no magnetic order. Its competing phases and elements may have used any of our builds. Put on one zero, their energies agreed within 0.13 meV per atom in nine of ten, but about one magnetic run in fifty ended in another state."}, "notes": ["The moments are spins alone, and a site's is that within a sphere whose radius is about 0.4 of its atom's shortest bond.", "A label such as Ga1 counts that element's sites, in the structure's order.", "Plain r²SCAN's moments in the antiferromagnetic metals that we tested were about right where the measured ones are large, but 1 to 2 μB too high where those are about 2 μB or less. Plain r²SCAN also gives moments, small or large, to many metals that have no magnetic order."], "caution": "Some of these results are doubtful; see the notes after them.", "values": {"magnetic_order": "antiferromagnetic", "kind_of_order_is_decided_in_this_method": true, "net_moment_μB_per_formula_unit": 0.0, "site_moments_μB": {"V": [1.11, -1.11], "Ga1": [0.06, -0.06]}, "list_of_orders": [{"order": "the ground state's order (spins opposed in all of the V–V pairs at 2.75 Å, all at 2.79 Å and none at 4.01 Å)", "energy_meV_per_magnetic_atom": -63}, {"order": "spins opposed in all of the V–V pairs at 2.75 Å, none at 2.79 Å and none at 4.01 Å", "energy_meV_per_magnetic_atom": -42}, {"order": "spins opposed in half of the V–V pairs at 2.75 Å, all at 2.79 Å and none at 4.01 Å", "energy_meV_per_magnetic_atom": -36}, {"order": "spins opposed in all of the V–V pairs at 2.75 Å, all at 2.79 Å and all at 4.01 Å", "energy_meV_per_magnetic_atom": -14.6}, {"order": "parallel spins (0.2 μB on V)", "energy_meV_per_magnetic_atom": 0}]}, "structure": {"cell": {"a": 5.973, "c": 4.012}, "sites": [["V", "4j", 0.1986, 0.3768, 0], ["Ga", "1a", 0, 0, 0], ["Ga", "1d", 0.5, 0.5, 0.5], ["Ga", "4k", 0.1051, 0.684, 0.5]], "relaxed_in": "r²SCAN", "starting_structure": "a calculated one from the Alexandria database"}, "ground_state": {"method": "r²SCAN", "program": "dft", "energy_above_hull_meV_per_atom": 78}, "notes_on_the_results": {"notes": ["By their coarse meshes of k-points, the list's energies can be several meV off.", "Spins are opposed in all of the V–V pairs at 2.75 Å and in all at 2.79 Å. Only some starts reach its moments, and DFT often gives such a metal moments that the real one lacks, so this one's may not be real.", "This is the lowest state found from 23 collinear starts. The list's distances and energies, per V, are from rougher runs with fewer k-points, on one structure close to the final one. With the two compared states relaxed and with the full k-points, this state lies 56 meV per V below the state without moments."]}}